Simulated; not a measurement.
{"formula": "Tl2InMoF6", "space_group": "Pmmn", "property": "refractive index and optical absorption", "method": {"name": "r²SCAN+U by independent particles, moved to HSE06's gap, without excitons, local fields, phonons or spin–orbit coupling", "program": "dft", "known_error": "We have no test on magnets, and in our tests on 54 other crystals with direct gaps over 1.2 eV, it missed the refractive index measured below the gap by 3% on average."}, "notes": ["Spin–orbit coupling, which is left out, may change the gap and this spectrum.", "The onsets share the error of HSE06's gap. In our one test on a magnet of a 4d or 5d metal HSE06's gap was about 2 eV wider than the measured one, and in 44 magnetic insulators of 3d metals it missed by 0.7 eV on average.", "Coordinates of k are in the reciprocal axes of the conventional cell.", "The remaining notes are on the crystal's structure and ground state.", "The gap in r²SCAN+U may be too narrow, but a U on Mo or W can also open a gap in a crystal that is really a metal.", "r²SCAN+U can choose the wrong magnetic order, or give one to a crystal that really has none."], "caution": "The crystal's structure or ground state is in some doubt; see the notes after the results.", "values": {"refractive_index_at_long_wavelengths": 1.89, "electronic_permittivity": 3.58, "refractive_index_at_589_nm": 1.99, "refractive_index_at_589_nm_by_polarisation": {"along a": 2.06, "along b": 2.01, "along c": 1.91}, "birefringence_at_long_wavelengths": 0.099, "birefringence_at_589_nm": 0.155, "abbe_number": 9.7, "onset_of_direct_absorption_at_1_per_μm_eV": 2.96, "onset_above_band_gap_eV": 0.18, "onset_of_direct_absorption_at_10_per_μm_eV": 3.42, "direct_absorption_at_589_nm_per_μm": 0, "efficiency_of_an_ideal_solar_cell_0.5_μm_thick_by_direct_absorption_percent": 4.9}, "structure": {"origin_choice": 2, "cell": {"a": 6.167, "b": 8.869, "c": 7.486}, "sites": [["Tl", "4e", 0.25, 0.0262, 0.2265], ["In", "2a", 0.25, 0.25, 0.7372], ["Mo", "2b", 0.25, 0.75, 0.8448], ["F", "4e", 0.25, 0.5168, 0.8549], ["F", "4f", 0.4954, 0.25, 0.9714], ["F", "4f", 0.5023, 0.25, 0.3362]], "relaxed_in": "r²SCAN+U (U = 2.7 eV on Mo)", "starting_structure": "a calculated one from the Alexandria database"}, "ground_state": {"method": "r²SCAN+U", "program": "dft", "energy_above_hull_meV_per_atom": 51, "magnetic_order": "ferromagnetic", "kind_of_order_is_decided_in_this_method": false}, "notes_on_the_results": {"notes": ["Every transition is moved down by 0.07 eV, which makes the least direct gap 2.84 eV, as in HSE06. The band gap in HSE06 is 2.79 eV, and without phonons nothing is absorbed between the two.", "The transition across r²SCAN+U's least direct gap, at a point near k = (0.23, 0, 0.17), is weak: its Kane energy 2|p|²/m is 0.03 eV, as a mean over polarisations (0.08 along a, 0.00 along b and 0.02 along c). The first transition at that point whose mean Kane energy is 1 eV or more lies 0.58 eV higher.", "Some polarisation reaches 1 per μm at 2.93 eV, and at 3.10 eV all of them do, a spread of 0.17 eV. By axis, it is first reached at 2.97 eV along a, 2.93 eV along b and 3.10 eV along c.", "Up to 10 eV, the mean ε₂, smoothed by 0.1 eV, has peaks of 3.4 at 4.2 eV, 2.9 at 5.5 eV and 3.6 at 7.8 eV.", "Sunlight (AM1.5G) offers 3.2 mA/cm² above the band gap of 2.79 eV, of which a film 500 nm thick on a mirror, with no reflection at its front, absorbs 2.1 by direct transitions. With only the radiative loss of a perfect absorber with that gap, a film's efficiency would be 4.9%.", "In a magnet one shift for all transitions is crude, and those within an ion's own shell, which colour many such crystals, are missing. Local fields would lower the index and the absorption most for light polarised perpendicular to its layers. In our tests on four layered semiconductors, that index less the one within the layers was 0.2 to 0.6 too high, so a large birefringence may be half the real one, and a small one many times too small or of the wrong sign. With Tl, spin–orbit coupling could lower the edge by anything from almost nothing to about 1.2 eV, and no value from this spectrum is corrected for that. If p, d or f levels of Tl form a band edge, spin–orbit coupling mixes them, which can brighten a weak or forbidden transition, though not one that parity forbids, and can shrink the spread between polarisations.", "The remaining notes are on the crystal's structure and ground state.", "The lowest calculated mixture of competing phases rests on the fitted energy of Mo, with which that metal's compounds are usually off by 0.1 eV for each of its atoms, and seldom by over 0.3. Alloys and other metal-rich compounds of Mo are left out in r²SCAN+U, and one of them might lower the mixture.", "The magnetic order is undecided, since the lowest states are too close to rank with confidence.", "The gap depends on the order: in r²SCAN+U and on the same k-points, another state, with opposed spins and no net moment, has a gap that is 0.12 eV wider."]}, "run_times": {"this_property": ["HSE06 single point with band energies (20 atoms, 24 k-points, bands at 7 k-points, spin-polarised): 73 s on 16 vCPUs (Intel Xeon).", "PBEsol+U single point (20 atoms, 8 k-points, spin-polarised): 10 s on 4 vCPUs (Intel Xeon).", "HSE06 single point (20 atoms, 24 k-points, spin-polarised): 48 s on 16 vCPUs (Intel Xeon).", "r²SCAN+U single point with independent-particle optics (20 atoms, 96 k-points, 48-point k-mesh for the optics, 187 bands, k·p interpolation between the k-points, spin-polarised): 90 s on 16 vCPUs (Intel Xeon).", "r²SCAN+U single point with independent-particle optics (20 atoms, 96 k-points, 1 k-point for the optics, 47 empty bands, spin-polarised): 58 s on 16 vCPUs (Intel Xeon).", "Together these used 72 vCPU-minutes."]}}